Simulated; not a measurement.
{"formula": "K4GeSe4", "space_group": "P-43n", "property": "point defect", "of": {"defect": "interstitial H"}, "method": {"name": "DD-RSH-CAM supercell at one k-point, with the atoms held where r²SCAN+rVV10 left them after a search in PBEsol, and corrected for its size", "program": "VASP 6.6.1, with our DFT code for the band gap and the permittivities, and pydefect 0.10.1 for the correction"}, "notes": ["Charges from +1 to −1 were calculated, in a supercell of 72 atoms whose images lie 13.2 Å apart. There, at one mean-value k-point, away from Γ, VASP relaxed twelve defect structures with PBEsol, and then, with r²SCAN+rVV10, the best at each charge that the defect held. A relaxation stops, often at its first step in the second functional, once it is predicted to gain under 4 meV more in the first or 8 meV in the second, and that gain is counted. One that runs out of steps may have up to 50 meV left. The size correction (after Kumagai and Oba) uses a static permittivity of 6.6.", "VASP then ran DD-RSH-CAM on four of the defect's structures and on the perfect cell, with the atoms held. Those are the states that were stable in r²SCAN or might become so, and the hybrid hasn't tested any other charge. The valence-band top is the perfect cell's highest level, moved by r²SCAN's step from its k-point to the true top, and the gap of 4.4 eV is DD-RSH-CAM's by our DFT code. DD-RSH-CAM's share of exact exchange falls from 100% at short range to 27% at long range, which is the inverse of the crystal's electronic permittivity, and is half way between at 0.4 Å.", "Only its likeliest places were calculated, so a lower one may have been missed. Only the nearest neighbours are listed, so longer bonds may be left out.", "The remaining notes are on the crystal's structure and ground state.", "The gap in r²SCAN+rVV10 is typically 20 to 30% too narrow, by our tests."], "structure": {"cell": {"a": 13.19}, "sites": [["K", "8e", 0.1498, 0.1498, 0.1498], ["K", "24i", 0.089, 0.3507, 0.8677], ["Ge", "2a", 0, 0, 0], ["Ge", "6c", 0.25, 0.5, 0], ["Se", "8e", 0.3969, 0.3969, 0.3969], ["Se", "24i", 0.0984, 0.3472, 0.614]], "relaxed_in": "r²SCAN+rVV10", "starting_structure": "a calculated one from the Materials Project"}, "values": {"host_band_gap_eV": 4.43, "stable_charges": [1, -1], "further_charges_may_be_stable": true, "transition_levels": [{"charges": "+1/-1", "above_valence_band_eV": 3.13, "below_conduction_band_eV": 1.3}]}, "ground_state": {"method": "r²SCAN+rVV10", "program": "our DFT code", "energy_above_hull_meV_per_atom": 0, "magnetic_order": "none"}, "notes_on_the_results": {"notes": ["As the Fermi level rises through the gap, the defect's charge goes from +1 to −1. (+1/−1) lies 3.13 eV above the valence-band top and 1.30 eV below the conduction-band bottom. It takes more than one electron at once, but there the charge 0 lies 0.00 eV higher, so near that a negative U isn't shown.", "Counting from the valence-band top, the study from r²SCAN+rVV10's energies, in HSE06's gap of 3.2 eV, has (+1/0) at 2.06 eV; (0/−1) at 2.34 eV. That puts (+1/0) 1.17 eV and (0/−1) 0.89 eV below HSE06's conduction-band bottom.", "At a charge of +1, it has 1 Se at 1.52 Å. At a charge of −1, it has 1 Se at 1.45 Å, and one Se atom has moved 0.9 Å off its site.", "In r²SCAN+rVV10 the lowest state at a charge of −1 came from the proton's own structure, and lies 0.36 eV below the best from the other starting structures. From +1 to that state the H stays bonded to Se, and one Ge–Se bond lengthens from 2.50 to 3.36 Å."], "on_the_method": {"known_error": "This sort of defect wasn't checked systematically, but donors' levels deeper than 0.1 eV were 0.4 eV from measured ones on average, and anion vacancies' 0.2 eV."}}, "run_times": {"this_property": ["Our DFT code, r²SCAN DFPT permittivity and Born charges with their ground state (72 atoms, 2×2×2 k-mesh, further k-points of its own for the field's response): 1.9 min on 16 vCPUs (AMD EPYC).", "Our DFT code, RPA@r²SCAN dielectric matrix at one q-point with its ground state (72 atoms, 1 k-point, 9,573 empty bands, 100 eV screening cutoff): 36 min on 32 vCPUs (Intel Xeon).", "Our DFT code, DD-RSH-CAM single point (72 atoms, 4 k-points): 26 min on 32 vCPUs (Intel Xeon).", "Our DFT code, DD-RSH-CAM's screened stand-in single point with band energies (72 atoms, 4 k-points, bands at 1 k-point): 8.8 min on 32 vCPUs (AMD EPYC).", "Our DFT code, r²SCAN single point (72 atoms, 4 k-points): 59 s on 4 vCPUs (Intel Xeon).", "Our DFT code, r²SCAN single point (72 atoms, 3×3×3 k-mesh): 55 s on 16 vCPUs (Intel Xeon).", "Our DFT code, r²SCAN single point with band energies, 4 runs (72 atoms): from 40 s (4 k-points, bands at 7 k-points) to 63 s (4 k-points, bands at 6 k-points) on 16 vCPUs (Intel Xeon), summing to 3.5 min.", "Our DFT code, HSE06 single point with band energies (72 atoms, 4 k-points, bands at 1 k-point): 46 min on 32 vCPUs (Intel Xeon).", "Our DFT code, r²SCAN DFPT Γ-point phonons, permittivity and Born charges with their ground state (72 atoms, 2×2×2 k-mesh, 4×4×4 k-mesh for the field's response in a reduced basis): 2.3 h on 32 vCPUs (Intel Xeon).", "pydefect, finite-size charge corrections, 16 runs: 2 to 5 s each on 4 vCPUs, summing to 52 s.", "Its runs, timed or not, include those on the perfect crystal, and the semilocal search for the defect's structures."]}}